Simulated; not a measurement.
{"title": "Diffusion of Sb through Al, by vacancies", "series": ["Guests in Al, on the host's site", "Sb in elemental metals, on the host's site"], "method": "Plane-wave PAW DFT in our DFT code, in a neutral periodic cell of the ideal crystal, of fixed size, at 0 K, with no zero-point energy or spin–orbit coupling. The learned potential PET-MAD-S 1.6 proposed starting structures, and gives none of the values. r²SCAN relaxed them with quicker settings: a 2×2×2 k-mesh, a smearing of 0.2 eV, coarser grids, larger cores for a host's late metals, and plane waves that fade out around 390 eV. r²SCAN's energies are single points at those structures, on a 9×9×9 mesh (interpolated from a coarser one) with that cutoff at 390 eV and a search for lower electronic and magnetic states, and are extrapolated from a smearing of 0.1 eV to none. PBEsol, RPBE and optB86b-vdW gave single points on the coarse mesh, with spin only where r²SCAN has moments and with those structures stretched to each one's own lattice, and take r²SCAN's correction for the mesh.", "search": "The potential found 3 forms and tried 16 paths between them. r²SCAN then made 4 relaxations, screened the saddles that could matter by single points, and made 4 climbing-image elastic bands, from bent starts. No saddle's vibrations were calculated. The search allows one vacancy, within 5.1 Å of the guest, and at most one host atom on a wrong site, so it leaves out clusters of vacancies. This is diffusion through the perfect lattice, while in a real film grain boundaries are often much faster.", "definitions": "The migration barrier is the highest saddle of the lowest path found on which the guest can travel without end, over the defect's lowest form. The pair has to travel as a whole, so the vacancy must also get round the guest, or leave it and come back. A binding energy is positive where the two attract. The activation energies are the highest saddle over the lone guest on its site, with and without the cost of making the vacancy, and hold at low temperature while few guests are paired. But where a vacancy costs less than the binding energy, most guests on these sites are paired in equilibrium, so the one with equilibrium vacancies counts from the pair, and equals the migration barrier. Clusters aren't allowed for. A guest that prefers another sort of site has to pay that difference too. A removed host atom joins the host. A relaxation volume is by how much the defect would swell a free crystal, and directions are on the conventional cell's three axes.", "known_errors": "Against measurements, the main method's activation energies were 7% off on average (0.23 eV, and at worst 32% too low, for Pt in Pt) for self-diffusion in 9 metals, and 6% off on average (0.22 eV, and at worst 17% too high, for Al in Zr) for 14 solutes in Ni, W, Ti and Zr. Differences between guests in one host were off by 0.28 eV, which is 74% of their mean size, and 10 of the 11 over 0.3 eV had the right sign. That misses our mark for the differences. The barrier wasn't checked apart from the other terms. In tests, a final mesh 1.6 times as dense moved 9 barriers by 0.01 eV on average (0.4% of their size, and 0.03 eV at most), and 21 vacancies' formation energies by 0.03 eV on average (1.4% of their size, and 0.13 eV at most). Cells of twice the size moved 14 barriers by 0.09 eV on average (3.0% of their size, and 0.39 eV at most), and 12 vacancies' formation energies by 0.07 eV on average (2.3% of their size, and 0.29 eV at most). VASP in our DFT code's place moved 7 barriers by 0.01 eV on average (0.3% of their size, and 0.02 eV at most), and 4 vacancies' formation energies by 0.01 eV on average (0.3% of their size, and 0.02 eV at most). The search can miss a lower path or form. Of 53 routes that a test searched again, twice as hard and with other potentials, 4 ended with a saddle or a resting form over 0.1 eV lower, and 2 with one that much higher, by up to 23% of the barrier. Binding energies are less sure in proportion. The denser mesh moved 7 of them by 0.03 eV on average (9% of their size, and 0.06 eV at most), and the larger cells moved 10 by 0.04 eV (10%, and 0.14 eV at most).", "host": {"name": "Al", "structure": "face-centred cubic", "space_group": "Fm-3m (225)", "r²SCAN lattice constants, Å": [3.995, 3.995, 3.995], "r²SCAN bulk modulus, GPa": 91, "supercell": "108 sites, at least 11.98 Å from their images"}, "values": {"migration barrier, eV": {"r²SCAN": 0.82, "PBEsol": 0.65, "RPBE": 0.63, "optB86b-vdW": 0.58}, "vacancy's formation energy, eV": {"r²SCAN": 0.73, "PBEsol": 0.69, "RPBE": 0.55, "optB86b-vdW": 0.52}, "activation energy with equilibrium vacancies, eV": {"r²SCAN": 1.17, "PBEsol": 1.03, "RPBE": 0.85, "optB86b-vdW": 0.77}, "binding energy of the lowest pair, eV": {"r²SCAN": 0.38, "PBEsol": 0.31, "RPBE": 0.32, "optB86b-vdW": 0.33}, "activation energy at a fixed concentration of vacancies, eV": {"r²SCAN": 0.44, "PBEsol": 0.34, "RPBE": 0.31, "optB86b-vdW": 0.25}, "r²SCAN binding energy of a pair 4.89 Å apart, partly with the quicker settings, eV": 0.04, "the path's highest hop that moves the guest": {"in which": "the guest moves 2.32 Å", "its top over the lowest pair, eV": {"r²SCAN": 0.4, "PBEsol": 0.35, "RPBE": 0.34, "optB86b-vdW": 0.3}}, "directions": "That barrier is for travel in all three dimensions.", "agreement": "r²SCAN, PBEsol, RPBE and optB86b-vdW put the migration barrier from 0.58 to 0.82 eV, a spread of 29% of r²SCAN's value."}, "rates": {"about": "Each is log₁₀ of a rate in s⁻¹, as ν exp(−E/kT) with that functional's energy. ν is 4.5 THz, the frequency in a sine-shaped well of the limiting hop's r²SCAN height, length and mass. That leaves out the entropy and the number of equivalent hops, which can add two or more decades, and an error of 0.1 eV is 0.75 decades at 400 °C.", "one pair's passages over the highest saddle": {"100 °C": {"r²SCAN": 1.6, "PBEsol": 3.8, "RPBE": 4.1, "optB86b-vdW": 4.8}, "400 °C": {"r²SCAN": 6.6, "PBEsol": 7.8, "RPBE": 7.9, "optB86b-vdW": 8.3}, "800 °C": {"r²SCAN": 8.8, "PBEsol": 9.6, "RPBE": 9.7, "optB86b-vdW": 9.9}}, "one guest atom's, with equilibrium vacancies": {"100 °C": {"r²SCAN": -3.2, "PBEsol": -1.3, "RPBE": 1.1, "optB86b-vdW": 2.2}, "400 °C": {"r²SCAN": 3.9, "PBEsol": 4.9, "RPBE": 6.3, "optB86b-vdW": 6.9}, "800 °C": {"r²SCAN": 7.2, "PBEsol": 7.8, "RPBE": 8.6, "optB86b-vdW": 9.0}}}, "the lowest form, in r²SCAN": {"form": "The guest is on a site of Al, 0.25 Å from its centre. Empty site: Al (2.6 Å from the guest).", "guest's nearest atoms' distances, Å": {"Al": [2.83, 2.83, 2.83, 2.83, 2.93, 2.93, 3.01, 3.01, 3.01, 3.01, 3.1]}, "guest's moment, μB": 0.0, "relaxation volume, Å³": 7.3, "atoms around the guest (x y z from it, Å)": "Al -0.19 2.08 1.91; Al 1.91 2.08 -0.19; Al -0.19 -2.08 1.91; Al 1.91 -2.08 -0.19; Al 1.89 0.00 -2.24; Al -2.24 0.00 1.89; Al -0.18 2.04 -2.21; Al -2.21 2.04 -0.18; Al -2.21 -2.04 -0.18; Al -0.18 -2.04 -2.21; Al -2.19 0.00 -2.19"}, "the highest saddle, in r²SCAN": {"on a hop in which": "an atom of Al moves 2.7 Å", "that atom's nearest atoms' distances, Å": {"Al": [2.59, 2.59, 2.6, 2.6, 3.06, 3.08, 3.09, 3.11]}, "guest's nearest atoms' distances, Å": {"Al": [2.83, 2.84, 2.84, 2.88, 2.93, 2.94, 2.98, 2.99, 3.0, 3.02, 3.06, 3.49]}, "guest's moment, μB": 0.0, "relaxation volume, Å³": 11.1, "atoms around the guest (x y z from it, Å)": "Al -0.18 -2.06 1.93; Al 1.94 -2.07 -0.17; Al 1.94 2.07 -0.11; Al -0.31 2.14 1.91; Al 1.92 0.02 -2.21; Al -2.24 0.01 1.90; Al -2.18 -2.03 -0.16; Al -0.14 -2.03 -2.19; Al -0.13 2.06 -2.18; Al -2.19 2.06 -0.17; Al -2.16 0.02 -2.17; Al 1.85 0.99 2.78"}, "path": {"about": "Energies here are r²SCAN's with the quicker settings, over form A, which is the lowest with the final ones. These hops can be repeated without end, and each round advances the guest by 1.41 Å along [1 -1 0] on average.", "forms": {"A": {"energy, eV": 0.0, "form": "The guest is on a site of Al, 0.25 Å from its centre. Empty site: Al (2.6 Å from the guest)."}, "B": {"energy, eV": 0.34, "form": "The guest is on a site of Al, 0.0 Å from its centre. Empty site: Al (4.9 Å from the guest)."}}, "hops": [{"from": "A", "to": "B", "in which": "an atom of Al moves 2.7 Å", "top, eV": 0.84}, {"from": "B", "to": "A", "in which": "an atom of Al moves 2.7 Å", "top, eV": 0.84}, {"from": "A", "to": "A", "in which": "the guest moves 2.32 Å", "top, eV": 0.4}]}, "run_times": ["r²SCAN relaxation of the perfect supercell, in our DFT code (108 atoms): 19 s on 16 vCPUs (AMD EPYC).", "r²SCAN single points at the full cutoff, on the fine mesh with a search for lower electronic states, and on the coarse mesh, in our DFT code, 7 runs (107 to 108 atoms): 16 to 19 s each on one H100.", "single points in PBEsol, RPBE, optB86b-vdW, in our DFT code, 4 runs (107 to 108 atoms): 7 to 14 s each on one H100.", "relaxations of a reference crystal or molecule in each functional, in our DFT code, 4 runs (1 to 6 atoms): 5 to 56 s each on 8 vCPUs (AMD EPYC, Intel Xeon).", "a search for forms and paths with the learned potential PET-MAD-S 1.6, which only proposes structures (107 atoms): 190 s on 8 vCPUs (Intel Xeon).", "a stretch of the search for the lowest path, which is many r²SCAN relaxations and elastic bands, in our DFT code (107 atoms): 42 s on one H100.", "a search for single sites' forms with the learned potential PET-MAD-S 1.6, which only proposes structures, 2 runs (107 to 108 atoms): 57 to 176 s each on 4 vCPUs (AMD EPYC, Intel Xeon).", "r²SCAN relaxations of one site, in our DFT code, 2 runs (107 to 108 atoms): 16 to 29 s each on 8 vCPUs (AMD EPYC, AMD EPYC 9755)."]}